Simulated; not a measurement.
{"formula": "MgIn2GeN4", "space_group": "I-42m", "property": "relaxed structure and formation energy", "method": {"name": "r²SCAN", "program": "dft", "known_error": "On compounds other than oxides and halides in our tests, it missed measured formation enthalpies by 0.06 eV per atom and volumes by 1.6% on average. Its competing phases and elements may have used one too. Put on one zero, their energies agreed within 0.13 meV per atom in nine of ten, but about one magnetic run in fifty ended in another state."}, "notes": ["A learned potential took the relaxation's first steps, and DFT finished it. No distortion of lower symmetry was looked for, except any that an order of spins or orbitals brings, so the crystal may be unstable against one.", "The hull is built from a list of measured and predicted phases of these elements, in the same method. Most of those were relaxed by a learned potential and then loosely by DFT, which in a few left the potential's cell as it was.", "Our list of phases has no other structure of this formula, so none was compared.", "The gap in r²SCAN is typically 20 to 30% too narrow, by our tests."], "values": {"formation_energy_eV_per_atom": -0.377, "energy_above_hull_meV_per_atom": 40, "cohesive_energy_eV_per_atom": 4.07, "band_gap_eV": 1.24, "gap_is_direct": true, "least_direct_gap_eV": 1.24, "density_g_per_cm3": 5.84, "volume_Å3_per_atom": 13.6, "magnetic_order": "none", "dimensions_of_bonding": 3, "is_polar": false, "nearest_neighbours_Å": {"Ge–N": 1.88, "Mg–N": 2.12, "In–N": 2.15}, "neighbours": {"Mg": "4 N at 2.12 Å [MgN₄ tetrahedron, angles 104 to 122°]", "In": "4 N at 2.15 Å [InN₄ tetrahedron]", "Ge": "4 N at 1.88 Å [GeN₄ tetrahedron]", "N": "1 Ge at 1.88 Å, 1 Mg at 2.12 Å and 2 In at 2.15 Å"}, "shortest_distances_of_other_pairs_Å": {"Mg–In": 3.35, "In–Ge": 3.35, "Mg–Ge": 3.42, "In–In": 3.42}, "lowest_mixture_of_other_formulas": [{"formula": "InN", "space_group": "P6_3mc", "share_of_atoms": 0.5, "formation_energy_eV_per_atom": -0.1, "structure_is_from": "the Materials Project"}, {"formula": "MgGeN2", "space_group": "Pna2_1", "share_of_atoms": 0.5, "formation_energy_eV_per_atom": -0.734, "structure_is_from": "the Materials Project"}], "energy_above_that_mixture_meV_per_atom": 40}, "structure": {"cell": {"a": 4.838, "c": 9.295}, "sites": [["Mg", "2a", 0, 0, 0], ["In", "4d", 0, 0.5, 0.25], ["Ge", "2b", 0, 0, 0.5], ["N", "8i", 0.2295, 0.2295, 0.3891]], "relaxed_in": "r²SCAN", "before_relaxation": {"source": "a calculated one from the Alexandria database", "space_group": "I-42m", "cell": {"a": 4.882, "c": 9.404}, "sites": [["Mg", "2a", 0, 0, 0], ["In", "4d", 0, 0.5, 0.25], ["Ge", "2b", 0, 0, 0.5], ["N", "8i", 0.23, 0.23, 0.3892]]}}, "notes_on_the_results": {"notes": ["Through its 4 N, Mg shares corners with 8 In and 4 Ge. Through its 4 N, In shares corners with 4 Mg, 4 In (In–N–In 106°) and 4 Ge. Through its 4 N, Ge shares corners with 4 Mg and 8 In.", "The formation energy is relative to hcp Mg, tetragonal In, diamond Ge and N₂ molecules.", "No moments survive from a start with parallel spins.", "The band gap is direct, at Γ."]}, "run_times": {"relaxation_and_ground_state": ["The learned potential PET-MAD, first guess at the structure, which DFT may not use (8 atoms): 11 s on 4 vCPUs (Intel Xeon).", "r²SCAN single point, 2 runs (8 atoms): 7 s (400 k-points) and 15 s (75 k-points, spin-polarised) on 4 vCPUs.", "r²SCAN relaxation (8 atoms, 75 k-points, 5 steps): 4 s on 4 vCPUs (AMD EPYC 9R45).", "r²SCAN single point with band energies, 2 runs (8 atoms, 75 k-points): 7 s (bands at 3 k-points) and 23 s (bands at 61 k-points) on 4 vCPUs.", "Together these used 4.5 vCPU-minutes."]}}